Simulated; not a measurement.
{"formula": "C10H12AgAsF6N4", "space_group": "C2/c", "property": "electric field gradients and quadrupole couplings", "method": {"name": "r²SCAN+rVV10", "program": "dft", "known_error": "In our tests on 74 crystals, 83 quadrupole couplings of various elements lay typically 10% from the measured ones, and within 25% four times in five, though small ones can be far off."}, "notes": ["The gradients are for atoms at rest. Vzz is the tensor's principal value of largest size. A coupling is the size of eQVzz/h, for the isotope's tabulated quadrupole moment Q (Stone, IAEA, INDC(NDS)-0833, 2021). A site's number counts its element's sites in the structure's order.", "Our tests had no ²H, and no ¹⁴N in a molecule. Where water or a CH₃, NH₃ or NH₄ group turns, a measured coupling is an average, and can be far smaller.", "The remaining notes are on the crystal's structure and ground state.", "r²SCAN+rVV10 puts Cu's and Ag's filled d levels too high, so such a compound's gap is typically 0.6 to 1.1 eV too narrow, and can close."], "caution": "Some of these results are doubtful; see the notes after them.", "values": {"sites": {"Ag": {"Vzz_1e21_V_per_m2": -24.4, "asymmetry": 0.05}, "C1": {"Vzz_1e21_V_per_m2": 3.92, "asymmetry": 0.07}, "C2": {"Vzz_1e21_V_per_m2": 2.26, "asymmetry": 0.08}, "C3": {"Vzz_1e21_V_per_m2": 2.41, "asymmetry": 0.94}, "C4": {"Vzz_1e21_V_per_m2": 1.86, "asymmetry": 0.54}, "C5": {"Vzz_1e21_V_per_m2": -3.04, "asymmetry": 0.96}, "As": {"Vzz_1e21_V_per_m2": -2.74, "asymmetry": 0.29, "Vzz_axis": "towards a neighbouring F", "isotope": "75As", "quadrupole_coupling_size_MHz": 20.6, "highest_NQR_line_MHz": 10.4}, "N1": {"Vzz_1e21_V_per_m2": -7.91, "asymmetry": 0.27, "isotope": "14N", "quadrupole_coupling_size_MHz": 3.91, "highest_NQR_line_MHz": 3.2}, "N2": {"Vzz_1e21_V_per_m2": -4.34, "asymmetry": 0.65, "isotope": "14N", "quadrupole_coupling_size_MHz": 2.14, "highest_NQR_line_MHz": 1.95}, "H1": {"Vzz_1e21_V_per_m2": 3.56, "asymmetry": 0.16, "isotope": "2H", "quadrupole_coupling_size_MHz": 0.246, "highest_NQR_line_MHz": 0.195}, "H2": {"Vzz_1e21_V_per_m2": 2.87, "asymmetry": 0.04, "isotope": "2H", "quadrupole_coupling_size_MHz": 0.198, "highest_NQR_line_MHz": 0.151}, "H3": {"Vzz_1e21_V_per_m2": 2.93, "asymmetry": 0.07, "isotope": "2H", "quadrupole_coupling_size_MHz": 0.202, "highest_NQR_line_MHz": 0.155}, "H4": {"Vzz_1e21_V_per_m2": 3.57, "asymmetry": 0.16, "isotope": "2H", "quadrupole_coupling_size_MHz": 0.246, "highest_NQR_line_MHz": 0.195}, "H5": {"Vzz_1e21_V_per_m2": 2.86, "asymmetry": 0.09, "isotope": "2H", "quadrupole_coupling_size_MHz": 0.198, "highest_NQR_line_MHz": 0.153}, "H6": {"Vzz_1e21_V_per_m2": 2.82, "asymmetry": 0.08, "isotope": "2H", "quadrupole_coupling_size_MHz": 0.195, "highest_NQR_line_MHz": 0.15}, "F1": {"Vzz_1e21_V_per_m2": 19.4, "asymmetry": 0.04}, "F2": {"Vzz_1e21_V_per_m2": 19.2, "asymmetry": 0.07}, "F3": {"Vzz_1e21_V_per_m2": 19.9, "asymmetry": 0.01}}}, "structure": {"cell": {"a": 11.156, "b": 12.292, "c": 10.032, "beta": 103.02}, "sites": [["Ag", "4e", 0, 0.0647, 0.25], ["C", "8f", 0.0964, 0.3714, 0.4491], ["C", "8f", 0.1097, 0.3988, 0.5868], ["C", "8f", 0.1858, 0.1066, 0.5233], ["C", "8f", 0.1983, 0.3689, 0.3934], ["C", "8f", 0.2259, 0.4216, 0.6622], ["As", "4c", 0.25, 0.25, 0], ["N", "8f", 0.0833, 0.1049, 0.5769], ["N", "8f", 0.1729, 0.0815, 0.3902], ["H", "8f", 0.0018, 0.1136, 0.5087], ["H", "8f", 0.0063, 0.3515, 0.3872], ["H", "8f", 0.0314, 0.4018, 0.6336], ["H", "8f", 0.0894, 0.1507, 0.6619], ["H", "8f", 0.1921, 0.3467, 0.2876], ["H", "8f", 0.2415, 0.4423, 0.7695], ["F", "8f", 0.1456, 0.2014, 0.8554], ["F", "8f", 0.1471, 0.2143, 0.1005], ["F", "8f", 0.1832, 0.3773, 0.9737]], "relaxed_in": "r²SCAN+rVV10", "starting_structure": "a measured one from the Crystallography Open Database"}, "ground_state": {"method": "r²SCAN+rVV10", "program": "dft", "energy_above_hull_meV_per_atom": 196, "magnetic_order": "none"}, "notes_on_the_results": {"notes": ["By Löwdin's projections, As's p orbital along the axis of Vzz holds 0.56 electrons, and the two across it 0.56 each on average. These counts move charge from anions to cations, so they compare only between sites with like neighbours, and to about 0.03 electron. In our tests an imbalance of under 0.2 electron followed the gradient poorly.", "Where the asymmetry is near 1, Vzz's sign and axis say little.", "The remaining notes are on the crystal's structure and ground state.", "Its volume ends 8% smaller than in the measured structure from which it began. The calculation leaves out thermal and zero-point expansion."]}, "run_times": {"this_property": ["r²SCAN+rVV10 single point with electric field gradients (68 atoms, 63 k-points): 35 s on 16 vCPUs (Intel Xeon).", "r²SCAN+rVV10 single point (68 atoms, 63 k-points): 56 s on 16 vCPUs (Intel Xeon).", "Together these used 24 vCPU-minutes."]}}